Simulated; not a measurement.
{"formula": "Na3U2PuN6", "space_group": "C2/m", "property": "band gap", "method": {"name": "HSE06, without phonons or spin–orbit coupling", "program": "dft", "known_error": "We have no test on such magnets, and in our tests on four magnetic dioxides of actinides HSE06 missed the measured gap by 0.3 eV on average."}, "notes": ["Whether the gap is direct is judged in the zone of the magnetic cell, which is twice as large as the crystal's primitive cell and folds its bands.", "Spin–orbit coupling, which is left out, splits a partly filled f shell, and may change this gap markedly.", "The remaining notes are on the crystal's structure and ground state.", "A partly filled 5f shell has several states in r²SCAN, and a calculation can end in one that is up to 0.1 eV per atom above the lowest, with another gap and another ranking of the magnetic orders. In our tests against measurement, r²SCAN bound U₂N₃ too strongly, by 0.12 to 0.15 eV per atom, though it had UN's formation energy right.", "The ground state's moments on uranium and plutonium are the spins alone, without the orbital moments that spin–orbit coupling brings. The real moments on uranium and plutonium, and their order, may be quite different, or they may vanish.", "r²SCAN puts the filled 5f levels of uranium and plutonium too high and the empty ones too low, so the real gap may be much wider than r²SCAN's.", "r²SCAN can choose the wrong magnetic order, or give one to a crystal that really has none."], "caution": "The crystal's structure or ground state is in some doubt; see the notes after the results.", "values": {"band_gap_eV": 2.04, "gap_type": "direct", "least_direct_gap_eV": 2.04, "band_gap_with_spin_orbit_eV": null}, "structure": {"cell": {"a": 15.107, "b": 3.516, "c": 6.918, "beta": 102.25}, "sites": [["Na", "2a", 0, 0, 0], ["Na", "4i", 0.3321, 0, 0.6653], ["U", "4i", 0.3335, 0, 0.1687], ["Pu", "2c", 0, 0, 0.5], ["N", "4i", 0.1579, 0, 0.6285], ["N", "4i", 0.183, 0, 0.0459], ["N", "4i", 0.4792, 0, 0.2738]], "relaxed_in": "r²SCAN", "starting_structure": "a calculated one from the Alexandria database"}, "ground_state": {"method": "r²SCAN", "program": "dft", "energy_above_hull_meV_per_atom": 0, "band_gap_eV": 0.35, "band_gap_with_spin_orbit_eV": 0.25, "magnetic_order": "ferromagnetic"}, "notes_on_the_results": {"notes": ["Both edges belong to the majority spin.", "HSE06 with spin–orbit coupling isn't set up here for magnets. The change that the coupling makes in r²SCAN would leave a gap of 1.94 eV, but what it does to this partly filled shell there needn't hold in HSE06.", "The remaining notes are on the crystal's structure and ground state.", "A distortion to a lower symmetry shifts atoms by up to 0.05 Å, which is averaged out in the structure that is given."]}, "run_times": {"this_property": ["HSE06 single point with band energies, 2 runs (24 atoms, 18 k-points, bands at 8 k-points, spin-polarised): 28 to 55 min each on 16 vCPUs (Intel Xeon).", "PBEsol+U single point, with its SCF unconverged (24 atoms, 8 k-points, spin-polarised): 2.5 min on 4 vCPUs (Intel Xeon).", "PBEsol+U single point, 2 runs (24 atoms, 8 k-points, spin-polarised): 41 s to 8.8 min each on 4 vCPUs (Intel Xeon).", "PBEsol+U search for the lowest filling of the orbitals (24 atoms, 8 k-points, spin-polarised, light settings): 6.2 min on 4 vCPUs (Intel Xeon).", "Together these used 23 vCPU-hours."]}}